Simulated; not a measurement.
{"material": "amorphous SiO₂/largely crystalline HfO₂ with an oxide layer of 50% Dy and 50% Ra", "family": "dipole layers between amorphous silica and largely crystalline hafnia", "design": {"dopant": "Dy", "codopant": "Ra", "share": 50}, "added_cations_1e14_per_cm2": {"Dy": 3.63, "Ra": 3.63}, "method": "Learned potentials made this structure. NEP89 quenched the two films, and PET-MAD relaxed them, and then, with every mass set to 25 u, melted the middle of the stack at 5000 K, held it at 3200 K for 4.5 ps, cooled it to 1400 K in 9 ps and then to 100 K, and relaxed it. r²SCAN in our DFT code at 500 eV (PAW, Γ point, dipole correction) then relaxed it for up to 12 steps, towards 0.12 eV/Å. Atoms tagged 0 stayed where the potentials put them, and those tagged 2 moved as one body. The undoped stacks' and crystalline oxides' values were calculated beforehand in our DFT code, with the same PAW files. A threshold shift is the vacuum step of a blank, which is the same stack with a layer of HfO₂, less this stack's. The learned potential is poor for open 4f shells, so it melted Y in place of Dy, and only the DFT relaxation tells the two apart. There Dy is trivalent, with its 4f electrons held in the core, so their levels are left out of the gap.", "check_against_measurements": "This method missed its check: for six elements, differences between mean shifts were 0.32 V off, where 0.25 was allowed and predicting no change gives 0.44. That supports a large change's direction, and not its size. The other quantities are unchecked. Measured with Dy alone, in other stacks: about −0.25 V from a 1 nm cap, of which an unknown share reached the interface (Van Elshocht et al., Journal of Vacuum Science and Technology B 27, 209, 2009). No measured shift was compared for Ra.", "limits": "There is no silicon channel, gate metal or fixed charge, and the layer was put at the interface by hand. The potentials have no explicit long-range electrostatics. PET-MAD's energies favour large dipoles more than r²SCAN's do, so it probably exaggerates differences between layers. The slab's free faces can set its gap. The melt's height is fixed by an assumed volume for each oxide, which the added thickness mostly repeats.", "note": "This is one small glass. Its step scatters from glass to glass by 0.6 to 1.2 V, depending on the layer, so only the mean of many is a prediction. A state's shares are as our DFT code divides it among the atoms, and another division would give other shares.", "caution": "Some of these results are doubtful; see the notes after them.", "zero_of_the_shifts": "The blank only adds HfO₂ to HfO₂, which should shift nothing, yet its vacuum step lies 0.26 ± 0.05 V from that of the stack with no layer, for an unknown cause. So the zero of these shifts is unsure by about that much, and those from the blank were mostly more negative than the measured ones.", "threshold_shift_of_all_cells_V": {"mean": -0.805, "standard_error": 0.084, "cells": 126, "mean_from_the_stack_with_no_layer": -0.534}, "r2SCAN": {"vacuum_step_hafnia_less_silica_eV": 0.612, "slab_gap_eV": 3.22, "highest_filled_state_shares": {"O": 0.94, "Si": 0.0, "Hf": 0.02, "Ra": 0.01, "Dy": 0.03}, "lowest_empty_state_shares": {"O": 0.66, "Si": 0.19, "Hf": 0.02, "Ra": 0.08, "Dy": 0.05}, "threshold_shift_V": -1.408, "largest_force_left_eV_per_angstrom": 1.645, "dopants": {"Dy": {"effective_coordination_number": 4.85, "oxygen_bond_angstrom": 2.228, "share_of_its_oxygens_on_Si": 0.5, "share_of_its_oxygens_on_Hf": 0.38}, "Ra": {"effective_coordination_number": 5.69, "oxygen_bond_angstrom": 2.781, "share_of_its_oxygens_on_Si": 0.25, "share_of_its_oxygens_on_Hf": 0.65}}, "Si_O_Si_bridges": 45, "oxygens_on_one_Si": 6, "O_O_bonds": 0}, "structure_from_the_learned_potentials": {"cell_angstrom": [10.5, 10.5, 29.0], "elements": "O Si O O Si O O O Si O O O Si Si O O Si O O Si Si Si O O O O O O O Si Si O O Si O Si Si O Si O O O O O O O Si O O Si O Si O Si O Si O O O Si O O O Si O O Si Si O O O O O O Hf O O Hf O Hf O Hf O O Hf O O O O O O Hf O O Hf Hf O O Hf O Hf O O O O O O Hf Hf Hf O Hf O Hf Hf O Hf O O O O Hf O O O Hf Hf O O Hf O O O Hf O O Hf O O O Hf O O O O Ra Dy Ra Ra Ra O Dy O O Dy O Dy O O O O O", "tags": "111010011110011110000000011011011100110100001000111110100110100100001011222122221211212122112121111122112111112221121122112212211222121112221221111111111111111111", "positions_angstrom": [[3.273, 7.238, 12.061], [8.725, 10.245, 11.578], [5.935, 6.131, 8.929], [5.727, 4.44, 7.09], [4.493, 8.125, 11.427], [9.86, 3.636, 5.69], [4.069, 10.345, 7.429], [8.331, 7.064, 10.668], [0.726, 1.52, 11.573], [7.036, 4.006, 9.588], [8.217, 7.032, 13.416], [3.89, 1.062, 5.086], [5.192, 7.603, 5.874], [7.408, 0.596, 8.986], [1.048, 4.673, 9.865], [3.095, 5.98, 9.096], [1.454, 6.071, 9.101], [2.062, 2.992, 5.439], [9.553, 6.292, 5.848], [6.739, 4.906, 8.247], [4.602, 10.347, 5.883], [10.162, 10.208, 6.316], [0.714, 2.523, 7.626], [4.682, 3.587, 5.002], [3.867, 2.398, 7.345], [9.607, 9.222, 10.63], [2.066, 0.709, 12.001], [0.279, 1.008, 5.519], [8.651, 1.747, 8.822], [9.551, 7.792, 9.829], [3.622, 2.554, 5.725], [4.202, 9.695, 11.752], [4.546, 1.729, 12.062], [7.409, 6.89, 12.043], [6.201, 0.14, 6.051], [4.479, 6.776, 8.718], [2.382, 6.233, 13.021], [0.671, 1.589, 9.977], [4.22, 1.172, 8.371], [3.443, 1.012, 9.771], [7.399, 4.626, 5.114], [4.439, 8.884, 5.176], [8.222, 4.952, 7.561], [5.248, 6.187, 5.08], [5.89, 1.204, 8.734], [1.017, 6.368, 7.556], [5.783, 4.693, 5.497], [9.318, 7.638, 8.184], [3.318, 4.94, 13.261], [0.405, 4.449, 11.345], [5.961, 7.701, 12.035], [3.586, 0.654, 11.369], [9.847, 0.864, 12.076], [8.778, 4.847, 6.014], [7.527, 0.246, 10.572], [7.301, 9.563, 6.554], [8.658, 9.953, 5.775], [0.892, 3.065, 12.073], [0.906, 5.627, 12.374], [10.303, 7.266, 6.94], [7.17, 2.822, 11.893], [10.142, 0.188, 7.87], [4.367, 7.405, 7.245], [7.705, 4.076, 11.073], [7.586, 9.566, 8.156], [0.325, 8.695, 6.286], [10.347, 1.604, 8.638], [0.586, 2.57, 6.011], [9.292, 4.374, 11.164], [6.732, 8.081, 6.151], [1.788, 6.935, 14.317], [4.486, 7.979, 9.826], [8.796, 9.427, 21.984], [5.297, 6.704, 22.183], [1.798, 8.178, 23.568], [7.032, 5.34, 20.376], [3.539, 1.782, 23.992], [0.044, 0.342, 22.462], [5.29, 4.175, 21.986], [0.044, 5.591, 22.469], [5.399, 2.613, 18.192], [5.299, 8.178, 23.573], [0.091, 5.248, 20.203], [10.424, 2.75, 19.875], [7.045, 0.34, 22.47], [8.36, 7.968, 18.109], [7.043, 1.78, 23.998], [7.096, 2.843, 20.13], [0.047, 9.473, 23.936], [1.795, 6.704, 22.181], [0.238, 1.195, 16.443], [8.856, 4.065, 19.789], [1.794, 1.454, 22.177], [7.044, 0.123, 20.338], [8.791, 2.927, 23.573], [1.688, 9.026, 19.86], [5.442, 0.067, 18.325], [5.351, 5.328, 18.337], [7.042, 1.413, 18.736], [8.74, 0.154, 18.336], [1.791, 2.926, 23.57], [7.05, 9.474, 23.946], [1.866, 7.6, 18.105], [8.543, 2.744, 17.96], [3.546, 7.034, 23.992], [3.604, 0.077, 20.259], [8.578, 5.485, 18.304], [5.295, 3.92, 19.871], [0.155, 1.207, 18.545], [3.563, 6.56, 18.742], [0.043, 1.779, 23.994], [3.545, 5.591, 22.467], [8.796, 6.704, 22.182], [3.663, 1.329, 18.485], [1.789, 3.919, 19.815], [8.794, 1.457, 22.18], [10.3, 6.769, 17.836], [6.991, 8.107, 20.268], [3.549, 9.476, 23.944], [0.048, 7.032, 23.997], [8.866, 4.319, 14.759], [8.749, 9.219, 19.831], [5.302, 9.425, 21.987], [5.295, 1.453, 22.184], [3.599, 5.363, 20.381], [8.798, 8.178, 23.57], [7.044, 5.589, 22.471], [2.415, 4.968, 18.198], [10.065, 7.821, 16.094], [3.544, 0.34, 22.466], [7.034, 4.222, 23.947], [1.801, 9.425, 21.983], [5.251, 7.809, 18.272], [5.291, 2.928, 23.572], [3.483, 8.044, 20.13], [0.03, 0.001, 20.295], [5.225, 9.253, 19.87], [8.785, 4.177, 21.989], [7.049, 7.03, 23.998], [1.791, 4.175, 21.987], [6.944, 6.695, 18.881], [0.037, 4.222, 23.943], [3.54, 4.225, 23.944], [3.418, 1.237, 16.528], [0.583, 7.172, 9.982], [7.906, 9.188, 15.708], [4.938, 3.886, 12.328], [6.535, 4.564, 15.91], [2.044, 9.593, 15.854], [2.38, 3.575, 15.959], [3.601, 2.826, 20.025], [6.584, 1.349, 13.34], [6.865, 5.308, 11.852], [7.552, 1.306, 15.251], [9.181, 2.531, 15.879], [5.499, 3.19, 14.145], [10.097, 6.137, 14.61], [10.412, 8.023, 19.676], [1.772, 10.365, 18.374], [1.818, 2.436, 18.342], [7.904, 9.968, 12.926], [0.228, 5.292, 16.551]]}, "structure_after_r2SCAN": {"cell_angstrom": [10.5, 10.5, 29.0], "elements": "O Si O O Si O O O Si O O O Si Si O O Si O O Si Si Si O O O O O O O Si Si O O Si O Si Si O Si O O O O O O O Si O O Si O Si O Si O Si O O O Si O O O Si O O Si Si O O O O O O Hf O O Hf O Hf O Hf O O Hf O O O O O O Hf O O Hf Hf O O Hf O Hf O O O O O O Hf Hf Hf O Hf O Hf Hf O Hf O O O O Hf O O O Hf Hf O O Hf O O O Hf O O Hf O O O Hf O O O O Ra Dy Ra Ra Ra O Dy O O Dy O Dy O O O O O", "tags": "111010011110011110000000011011011100110100001000111110100110100100001011222122221211212122112121111122112111112221121122112212211222121112221221111111111111111111", "positions_angstrom": [[3.306, 7.366, 11.765], [8.607, 10.336, 11.603], [5.911, 6.093, 8.946], [5.727, 4.44, 7.09], [4.61, 8.161, 11.26], [9.86, 3.636, 5.69], [4.069, 10.345, 7.429], [8.398, 6.94, 10.528], [0.733, 1.466, 11.574], [6.991, 3.963, 9.596], [8.294, 7.112, 13.252], [3.89, 1.062, 5.086], [5.192, 7.603, 5.874], [7.408, 0.624, 8.936], [1.086, 4.631, 9.73], [3.1, 6.025, 9.104], [1.456, 6.08, 9.09], [2.062, 2.992, 5.439], [9.553, 6.292, 5.848], [6.739, 4.906, 8.247], [4.602, 10.347, 5.883], [10.162, 10.208, 6.316], [0.714, 2.523, 7.626], [4.682, 3.587, 5.002], [3.867, 2.398, 7.345], [9.499, 9.193, 10.723], [2.064, 0.6, 11.93], [0.279, 1.008, 5.519], [8.65, 1.779, 8.744], [9.575, 7.822, 9.824], [3.622, 2.554, 5.725], [4.304, 9.692, 11.675], [4.526, 1.667, 12.107], [7.498, 6.818, 11.897], [6.201, 0.14, 6.051], [4.479, 6.776, 8.718], [2.593, 6.12, 12.536], [0.632, 1.583, 9.978], [4.22, 1.172, 8.371], [3.457, 1.037, 9.768], [7.399, 4.626, 5.114], [4.439, 8.884, 5.176], [8.222, 4.952, 7.561], [5.248, 6.187, 5.08], [5.888, 1.232, 8.683], [1.017, 6.368, 7.556], [5.783, 4.693, 5.497], [9.318, 7.638, 8.184], [3.427, 4.772, 12.191], [0.453, 4.349, 11.217], [6.026, 7.59, 11.84], [3.61, 0.62, 11.359], [9.865, 0.817, 12.095], [8.778, 4.847, 6.014], [7.53, 0.269, 10.483], [7.301, 9.563, 6.554], [8.658, 9.953, 5.775], [0.976, 3.016, 12.026], [0.998, 5.672, 12.033], [10.303, 7.266, 6.94], [7.247, 2.661, 11.892], [10.142, 0.188, 7.87], [4.367, 7.405, 7.245], [7.832, 3.893, 11.06], [7.586, 9.566, 8.156], [0.325, 8.695, 6.286], [10.347, 1.604, 8.638], [0.586, 2.57, 6.011], [9.394, 4.148, 10.843], [6.732, 8.081, 6.151], [2.308, 6.478, 14.079], [4.599, 8.088, 9.662], [9.536, 9.555, 21.035], [6.036, 6.832, 21.234], [2.537, 8.306, 22.62], [7.743, 5.408, 19.493], [4.278, 1.91, 23.044], [0.783, 0.47, 21.514], [6.03, 4.302, 21.037], [0.783, 5.718, 21.521], [6.05, 2.677, 17.283], [6.039, 8.305, 22.624], [0.797, 5.418, 19.043], [11.316, 2.895, 19.042], [7.784, 0.468, 21.521], [9.186, 7.911, 17.44], [7.782, 1.908, 23.049], [7.82, 2.941, 19.081], [0.786, 9.601, 22.987], [2.534, 6.831, 21.232], [0.86, 1.451, 15.484], [9.596, 4.092, 18.882], [2.533, 1.582, 21.228], [7.782, 0.252, 19.347], [9.53, 3.054, 22.625], [2.468, 9.154, 18.892], [6.227, 0.099, 17.315], [6.062, 5.4, 17.446], [7.782, 1.523, 17.615], [9.51, 0.155, 17.386], [2.531, 3.054, 22.621], [7.79, 9.601, 22.997], [2.577, 7.696, 17.255], [9.544, 2.711, 17.296], [4.286, 7.162, 23.044], [4.36, 0.188, 19.244], [9.129, 5.438, 17.37], [6.023, 3.966, 18.934], [0.885, 1.376, 17.643], [4.294, 6.651, 17.81], [0.783, 1.907, 23.045], [4.284, 5.718, 21.519], [9.535, 6.832, 21.233], [4.434, 1.381, 17.464], [2.607, 3.999, 18.828], [9.533, 1.585, 21.232], [11.001, 6.748, 17.217], [7.694, 8.215, 19.406], [4.288, 9.604, 22.995], [0.788, 7.159, 23.048], [9.321, 4.354, 13.601], [9.496, 9.334, 18.953], [6.042, 9.552, 21.039], [6.034, 1.581, 21.235], [4.291, 5.454, 19.425], [9.537, 8.305, 22.622], [7.784, 5.717, 21.522], [3.107, 5.098, 17.204], [10.768, 7.808, 15.482], [4.284, 0.468, 21.518], [7.774, 4.35, 22.998], [2.54, 9.553, 21.034], [6.034, 7.883, 17.322], [6.03, 3.056, 22.623], [4.261, 8.154, 19.178], [0.778, 0.146, 19.349], [5.998, 9.367, 18.914], [9.525, 4.304, 21.04], [7.788, 7.158, 23.049], [2.531, 4.303, 21.038], [7.644, 6.757, 18.061], [0.776, 4.35, 22.994], [4.279, 4.353, 22.995], [4.493, 1.16, 15.406], [0.628, 7.239, 9.931], [8.596, 9.324, 15.286], [5.162, 3.693, 11.77], [7.06, 4.947, 15.048], [2.491, 9.528, 14.966], [2.896, 3.563, 14.987], [4.323, 2.884, 19.098], [6.313, 1.498, 13.929], [7.073, 5.206, 11.821], [7.896, 1.841, 15.371], [9.892, 2.982, 15.187], [5.506, 3.504, 13.821], [10.499, 6.17, 14.085], [11.198, 8.152, 18.874], [2.511, 10.464, 17.367], [2.622, 2.491, 17.352], [7.709, 10.202, 12.91], [0.548, 5.018, 15.792]]}, "notes_on_the_results": {"known_limit": "Where our DFT code holds a lanthanide's 4f shell in the core, it uses pslibrary's PAW files with an added f projector. That projector was set by agreement with VASP, so a repeat in VASP isn't wholly independent. "}, "run_times": ["melt and quench of 2 cells with the learned potential PET-MAD, 64 runs (162 atoms): 3,016 to 5,166 s each on 4 vCPUs (AMD EPYC, Intel Xeon).", "r²SCAN relaxation in our DFT code, 126 runs (162 atoms): 286 to 3,027 s each on 16 vCPUs (AMD EPYC, Intel Xeon).", "HSE06 single point in our DFT code, 4 runs (162 atoms): 567 to 840 s each on 16 vCPUs (AMD EPYC)."]}